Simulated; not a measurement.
{"material": "ZrTiAs", "space_group": "I4/mmm (139)", "method": "Plane-wave PAW DFT in our DFT code, on a perfect, fully ordered crystal, which may really be disordered, or stable only at another pressure or temperature. The main method, r²SCAN, relaxed it at 0 K within its space group, and searched its primitive cell for a lower electronic or magnetic state. Its Fermi surface is in r²SCAN, PBEsol, LAK (the meta-GGA of Lebeda, Aschebrock and Kümmel), HSE06 and r²SCAN with spin–orbit coupling, all from that structure and any moments, with no further search. Spin–orbit coupling is left out unless it's named. The interpolated bands were cut into sheets at a row of energies, for a thermal mean at 295 K, and Chambers's formula was summed over the electrons' semiclassical orbits on them, without magnetic breakdown. Except in any section on phonons, the scattering isn't calculated. Every state is assumed to have either the same mean free path λ or the same relaxation time, whose size then cancels from the weak-field Hall coefficient.", "definitions": "The Hall tensor R is that of E = (R B) × J, and is negative for electrons. Its mean is a third of its trace. The Hall density is 1/|eR|, from that mean, and counts the carriers only for a single round pocket. ρλ is the resistivity times an equal path, and its mean is that of the mean conductivity. The Hall mobility is the size of the mean R over the mean resistivity, so in an anisotropic metal it mixes directions. It's left out where the anisotropy is extreme, or puts it above the mobility for every choice of axes. The ballistic conductance is per area of the named plane. x lies along a, y in the plane of a and b, and z at right angles to both.", "tests": "Our tests, as shares of a Hall tensor's largest component (or of 0.5e-10 m³/C, if that is more), for assumed scattering: in the main method, finer meshes and sheets moved about 4,000 metals' tensors at 0 K by a median 0.3%, about one in 100 by over 10%, and the worst by 56%. Our own sum over the triangles stands in for the orbits where the usual sheets failed, where ρλ differs over tenfold between directions, or where the tensors at 0 and 295 K lie very far apart. In PBEsol, VASP with BoltzTraP2 repeated 131 cells of up to 8 atoms within a median 2.5% for equal paths and 5% for equal times, though a tenth were over about 20% off, and the worst 73%. The finer settings moved the mean transverse magnetoresistance at 100 T nm by a median 0.3% of itself and up to 20%, where it's over 0.001%. HSE06's k-mesh is twice as coarse as the others', and neither it nor the phonons' meshes were tested.", "lab_check": "Our Hall coefficients missed their lab check, which was fixed beforehand for equal paths. In 15 nonmagnetic compounds at room temperature, two of them silicides and none an aluminide, the main method's differed from the measured ones by a median 59%, with one sign wrong, and 5 of 14 elements' signs were wrong too. For equal times the compounds' differed by 57%, with no sign wrong. With the phonons' own scattering they differed by 39%, with no sign wrong, in the 14 that gave a value. Most of the measurements are of films or were read off figures, and three doubtful ones were left out. Other studies of three of our worst misses, which we looked for only afterwards, differ from those used by up to tenfold and lie nearer to ours, so these figures may overstate our errors up to twofold.", "doubts": ["Some of these results are doubtful; see the notes after them."], "with_the_phonons'_scattering": "Its phonons weren't calculated, so its stability is unchecked too.", "Hall_coefficient_at_295_K_for_assumed_scattering_1e-10_m3_C": {"r²SCAN": {"equal_mean_free_paths": {"field along a": 11.5, "field along c": 3.15, "mean": 8.7}, "equal_relaxation_times": {"field along a": 18.2, "field along c": 1.35, "mean": 12.6}}, "PBEsol": {"equal_mean_free_paths": {"field along a": 6.74, "field along c": 0.89, "mean": 4.79}, "equal_relaxation_times": {"field along a": 13.9, "field along c": 0.386, "mean": 9.38}}, "LAK": {"equal_mean_free_paths": {"field along a": 11.6, "field along c": 3.11, "mean": 8.8}, "equal_relaxation_times": {"field along a": 19.5, "field along c": 1.25, "mean": 13.4}}, "HSE06": {"equal_mean_free_paths": {"field along a": 11.3, "field along c": 3.01, "mean": 8.52}, "equal_relaxation_times": {"field along a": 15.0, "field along c": 0.867, "mean": 10.3}}, "r²SCAN with spin–orbit coupling": {"equal_mean_free_paths": {"field along a": 11.3, "field along c": 3.19, "mean": 8.6}, "equal_relaxation_times": {"field along a": 17.4, "field along c": 1.33, "mean": 12.1}}}, "its_mean_for_equal_paths": {"sign": "All 5 methods with a value have it positive, though they share that assumption.", "range_across_methods_1e-10_m3_C": 4.01, "as_percent_of_their_mean_size": 51.0}, "from_that_mean": {"r²SCAN": {"sign": "as of holes", "Hall_density_1e22_per_cm3": 0.718, "Hall_density_per_atom": 0.127, "Hall_mobility_for_each_nm_of_path_cm2_V_s": 4.95}, "PBEsol": {"sign": "as of holes", "Hall_density_1e22_per_cm3": 1.3, "Hall_density_per_atom": 0.231, "Hall_mobility_for_each_nm_of_path_cm2_V_s": 2.79}, "LAK": {"sign": "as of holes", "Hall_density_1e22_per_cm3": 0.709, "Hall_density_per_atom": 0.125, "Hall_mobility_for_each_nm_of_path_cm2_V_s": 4.95}, "HSE06": {"sign": "as of holes", "Hall_density_1e22_per_cm3": 0.733, "Hall_density_per_atom": 0.13, "Hall_mobility_for_each_nm_of_path_cm2_V_s": 5.21}, "r²SCAN with spin–orbit coupling": {"sign": "as of holes", "Hall_density_1e22_per_cm3": 0.726, "Hall_density_per_atom": 0.129, "Hall_mobility_for_each_nm_of_path_cm2_V_s": 4.86}}, "by_band_in_r²SCAN_for_equal_paths": {"about": "The bands near the Fermi level, upwards in energy, but for those with next to no part. Two that a screw axis sticks together on a face of the zone count as one.", "bands": [{"percent_of_the_conductivity": 16.6, "part_of_the_mean_Hall_coefficient_1e-10_m3_C": 2.45}, {"percent_of_the_conductivity": 43.0, "part_of_the_mean_Hall_coefficient_1e-10_m3_C": 10.6}, {"percent_of_the_conductivity": 40.4, "part_of_the_mean_Hall_coefficient_1e-10_m3_C": -4.4}]}, "magnetoresistance": {"about": "The rise of the resistivity in a field, in % and to no finer than 0.001, for equal paths. It depends only on the field times the path. A mean is over fields and currents along x, y and z. These values have no lab check.", "transverse_mean": {"r²SCAN": {"100 T nm": 3.4, "1000 T nm": 73.0}, "PBEsol": {"100 T nm": 3.0, "1000 T nm": 70.0}, "LAK": {"100 T nm": 3.5, "1000 T nm": 73.0}, "HSE06": {"100 T nm": 2.7, "1000 T nm": 72.0}, "r²SCAN with spin–orbit coupling": {"100 T nm": 3.2, "1000 T nm": 72.0}}, "longitudinal_mean": {"r²SCAN": {"100 T nm": 1.6, "1000 T nm": 27.0}, "PBEsol": {"100 T nm": 1.4, "1000 T nm": 26.0}, "LAK": {"100 T nm": 1.6, "1000 T nm": 26.0}, "HSE06": {"100 T nm": 1.4, "1000 T nm": 26.0}, "r²SCAN with spin–orbit coupling": {"100 T nm": 1.4, "1000 T nm": 26.0}}, "in_r²SCAN_at_100_T_nm": {"field along x": {"current along x": 1.2, "current along y": 1.6, "current along z": 6.3}, "field along y": {"current along x": 1.6, "current along y": 1.2, "current along z": 6.3}, "field along z": {"current along x": 2.2, "current along y": 2.2, "current along z": 2.4}}}, "Fermi_surface": {"r²SCAN": {"rho_lambda_1e-16_ohm_m2": {"along a": 13.1, "along c": 54.1, "mean": 17.6}, "mean_speed_1e5_m_s": 4.57, "ballistic_conductance_1e15_S_m2": {"(001)": 0.191, "(100)": 0.532, "(110)": 0.473, "(101)": 0.519, "(111)": 0.469}}, "PBEsol": {"rho_lambda_1e-16_ohm_m2": {"along a": 12.8, "along c": 53.0, "mean": 17.2}, "mean_speed_1e5_m_s": 4.31, "ballistic_conductance_1e15_S_m2": {"(001)": 0.196, "(100)": 0.545, "(110)": 0.487, "(101)": 0.532, "(111)": 0.482}}, "LAK": {"rho_lambda_1e-16_ohm_m2": {"along a": 13.3, "along c": 55.9, "mean": 17.8}, "mean_speed_1e5_m_s": 4.58, "ballistic_conductance_1e15_S_m2": {"(001)": 0.188, "(100)": 0.528, "(110)": 0.467, "(101)": 0.515, "(111)": 0.463}}, "HSE06": {"rho_lambda_1e-16_ohm_m2": {"along a": 12.5, "along c": 41.9, "mean": 16.3}, "mean_speed_1e5_m_s": 5.33, "ballistic_conductance_1e15_S_m2": {"(001)": 0.232, "(100)": 0.564, "(110)": 0.498, "(101)": 0.551, "(111)": 0.495}}, "r²SCAN with spin–orbit coupling": {"rho_lambda_1e-16_ohm_m2": {"along a": 13.2, "along c": 54.9, "mean": 17.7}, "mean_speed_1e5_m_s": 4.53, "ballistic_conductance_1e15_S_m2": {"(001)": 0.189, "(100)": 0.529, "(110)": 0.47, "(101)": 0.516, "(111)": 0.466}}}, "at_0_K": {"Hall_coefficient_1e-10_m3_C": {"r²SCAN": {"equal_mean_free_paths": {"field along a": 13.7, "field along c": 3.67, "mean": 10.4}, "equal_relaxation_times": {"field along a": 20.7, "field along c": 1.73, "mean": 14.4}}}, "largest_change_of_a_component_with_finer_meshes_and_sheets_in_r²SCAN": {"equal_mean_free_paths": {"1e-10_m3_C": 0.02, "percent_of_the_largest_component": 0.1}, "equal_relaxation_times": {"1e-10_m3_C": 0.05, "percent_of_the_largest_component": 0.2}}}, "copper_calculated_likewise": {"Hall_coefficient_at_295_K_1e-10_m3_C": {"with_the_phonons'_scattering": {"r²SCAN": -0.399, "PBEsol": -0.389, "RPBE": -0.477}, "equal_mean_free_paths": {"r²SCAN": -0.357, "PBEsol": -0.358, "LAK": -0.35, "HSE06": -0.375}, "equal_relaxation_times": {"r²SCAN": -0.452, "PBEsol": -0.453, "LAK": -0.444, "HSE06": -0.472}}, "transverse_magnetoresistance_at_100_T_nm_percent": {"r²SCAN": 0.027, "PBEsol": 0.027, "LAK": 0.027, "HSE06": 0.028}}, "structure_in_r²SCAN": {"conventional_cell": {"lengths_A": [3.7787, 3.7787, 14.8714], "angles_deg": [90.0, 90.0, 90.0]}, "primitive_vectors_A": [[-1.8894, 1.8894, 7.4357], [1.8894, -1.8894, 7.4357], [1.8894, 1.8894, -7.4357]], "fractional_sites": [["Zr", 0.1792, 0.1792, 0.0], ["Zr", 0.8208, 0.8208, 0.0], ["Ti", 0.5, 0.0, 0.5], ["Ti", 0.0, 0.5, 0.5], ["As", 0.3709, 0.3709, 0.0], ["As", 0.6291, 0.6291, 0.0]]}, "notes_on_the_results": {"doubts": ["In HSE06 the program warned of a possible lower state, with a gap or unpaired spins, though true metals can get that warning too. None was searched for.", "In r²SCAN its ρλ differs 4.1-fold between directions, so a polycrystal's Hall coefficient can lie far from this mean."]}, "run_times": ["r²SCAN relaxation of the crystal, with a search for lower electronic states, in our DFT code (6 atoms): 297 s on 32 vCPUs (AMD EPYC).", "r²SCAN Fermi sheets at 295 K, with their orbits in a magnetic field, in our DFT code (6 atoms): 186 s on 16 vCPUs (Intel Xeon).", "r²SCAN Fermi sheets at 0 K, with their orbits in a magnetic field, in our DFT code, 2 runs (6 atoms): 90 to 220 s each on 16 vCPUs (Intel Xeon).", "PBEsol Fermi sheets at 295 K, with their orbits in a magnetic field, in our DFT code (6 atoms): 142 s on 16 vCPUs (AMD EPYC).", "LAK Fermi sheets at 295 K, with their orbits in a magnetic field, in our DFT code (6 atoms): 126 s on 16 vCPUs (Intel Xeon).", "HSE06 Fermi sheets at 295 K, with their orbits in a magnetic field, in our DFT code (6 atoms): 292 s on 16 vCPUs (AMD EPYC).", "r²SCAN with spin–orbit coupling Fermi sheets at 295 K, with their orbits in a magnetic field, in our DFT code (6 atoms): 416 s on 16 vCPUs (Intel Xeon)."]}